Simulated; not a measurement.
{"formula": "La3Ir2", "space_group": "P-3m1", "property": "plasma frequency and Fermi velocity", "method": {"name": "r²SCAN", "program": "The DFT code and BoltzTraP2 26.3.1", "known_error": "In our tests on 28 metals, its plasma frequencies missed the measured ones by 13% in the median and were mostly too high, most of all in the magnets Fe and FeSn, at 1.7 and 2.6 times the measured."}, "notes": ["BoltzTraP2 interpolated the bands from 506 irreducible k-points. The sums over the Fermi surface are at 300 K, without spin–orbit coupling. The plasma frequency is Drude's, unscreened. All electrons are taken to have one mean free path λ, which isn't calculated. Correlations that make electrons heavier are left out."], "caution": "The crystal's structure or ground state is in some doubt; see the notes after the results.", "values": {"plasma_frequency_eV": 3.84, "rms_fermi_velocity_1e5_m_per_s": 4.9, "resistivity_times_mean_free_path_1e-16_ohm_m2": 17.0, "lowest_plasma_frequency_eV": 3.64, "highest_plasma_frequency_eV": 3.94, "resistivity_times_mean_free_path_along_best_axis_1e-16_ohm_m2": 16.0, "resistivity_times_mean_free_path_along_worst_axis_1e-16_ohm_m2": 19.5}, "structure": {"cell": {"a": 4.674, "c": 7.355}, "sites": [["La", "1a", 0, 0, 0], ["La", "2d", "1/3", "2/3", 0.3413], ["Ir", "2d", "1/3", "2/3", 0.7849]], "relaxed_in": "r²SCAN", "starting_structure": "a calculated one from the Alexandria database"}, "ground_state": {"method": "r²SCAN", "program": "dft", "energy_above_hull_meV_per_atom": 33, "magnetic_order": "none"}, "notes_on_the_results": {"notes": ["The plasma frequency is 3.94 eV in the ab plane and 3.64 along c, with a root mean square of 3.84. On their own k-mesh, these sums have 0.66 states per eV and atom at the Fermi level.", "The resistivity times λ is 16.0 × 10⁻¹⁶ Ω m² in the ab plane and 19.5 along c, with a harmonic mean of 17.0.", "The remaining notes are on the crystal's structure and ground state.", "The crystal's relaxation moved far from the starting structure.", "Another structure of this formula, one from the Materials Project in space group R-3, lies 23 meV per atom below the crystal."]}, "run_times": {"this_property": ["r²SCAN single point with band energies, 2 runs (5 atoms, 450 k-points): 16 s (bands at 80 k-points) and 23 s (bands at 173 k-points) on 4 vCPUs (Intel Xeon).", "r²SCAN single point with band energies, 3 runs (5 atoms, 450 k-points): from 11 s to 14 s (both of those: bands at 320 k-points) on 16 vCPUs (Intel Xeon), summing to 38 s.", "BoltzTraP2, band interpolation and Boltzmann transport, 3 runs (5 atoms, 4 bands): from 3 s (80 irreducible k-points) to 4 s (506 irreducible k-points) on 4 vCPUs (AMD EPYC), summing to 10 s.", "Together these used 13 vCPU-minutes."]}}